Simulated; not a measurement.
{"formula": "Na3Ba2PaTe6", "space_group": "C2/m", "property": "Bader charges", "method": {"name": "r²SCAN+rVV10, with Bader's analysis of the density", "program": "our DFT code", "known_error": "In our tests on over 100 crystals, our DFT code's and VASP's mean charges of an element differed by 0.01 e in the median, and by about 0.3 e at most, in perchlorates, where our DFT code's match a calculation with all the electrons."}, "notes": ["Sites are numbered by element in the order of the structure's list, and are given only where an element's atoms differ by 0.05 e or more.", "A Bader charge is not an oxidation state: in a salt it's usually smaller, and in an alloy it also counts how the atoms share the space.", "Our own script averages the atoms' charges, and gives any maximum of the density on a bond between two like atoms of a non-metal or metalloid to those atoms.", "The values leave out spin–orbit coupling.", "The remaining notes are on the crystal's structure and ground state.", "Few compounds of Pa have been made, so a missing competing phase is likelier than usual.", "The gap in r²SCAN+rVV10 is typically 20 to 30% too narrow, by our tests.", "With spin–orbit coupling a gap in r²SCAN+rVV10 is usually too narrow, so it needn't be nearer the real one than the gap without."], "structure": {"cell": {"a": 8.276, "b": 14.323, "c": 7.777, "beta": 111.23}, "sites": [["Na", "2a", 0, 0, 0], ["Na", "4g", 0, 0.3294, 0], ["Ba", "4h", 0, 0.1667, 0.5], ["Pa", "2d", 0, 0.5, 0.5], ["Te", "4i", 0.2874, 0, 0.7419], ["Te", "8j", 0.2323, 0.3513, 0.7509]], "relaxed_in": "r²SCAN+rVV10", "starting_structure": "a calculated one from the Alexandria database"}, "values": {"mean_charges_e": {"Na": 0.86, "Ba": 1.39, "Pa": 1.96, "Te": -1.22}, "charges_of_unlike_sites_e": {"Te1": -1.18, "Te2": -1.24}, "mean_basin_volumes_Å3": {"Na": 10.8, "Ba": 28.9, "Pa": 22.5, "Te": 52.9}}, "ground_state": {"method": "r²SCAN+rVV10", "program": "our DFT code", "energy_above_hull_meV_per_atom": 21, "magnetic_order": "none"}, "run_times": {"this_property": ["Our DFT code, r²SCAN+rVV10 single point with Bader charges (12 atoms, 96 k-points): 25 s on 16 vCPUs (Intel Xeon)."]}}